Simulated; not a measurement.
{"formula": "Ca", "space_group": "Fm-3m", "property": "relaxed structure and ground state", "method": {"name": "r²SCAN+D3", "program": "dft", "in_general": "The crystal is relaxed with density functional theory in a plane-wave PAW code, using r²SCAN+D3, with spin. That is r²SCAN, a meta-GGA functional, with the D3(BJ) correction for dispersion forces. DFT starts from a learned potential's guess (PET-MAD or PET-OMat) where that lies near the starting structure, and from the starting structure too where the guess goes far. A few collinear magnetic orders are tried wherever a moment survives, and the relaxation keeps the starting symmetry unless such an order lowers it. All this is at 0 K, for perfectly ordered crystals, without zero-point energy, spin–orbit coupling or a Hubbard U. D3 adds an attraction between pairs of atoms, whose strength goes by their elements and their numbers of neighbours. It is used with Becke–Johnson damping and without its three-body term. D4 has one, but its pair terms differ too, since they depend on charges and have other fitted numbers. In the binding between layers, chains or molecules, that difference outweighed the triples in about half of 38 crystals that we compared. For some elements the pairs' strength can change abruptly with the number of neighbours, which put steps of up to 75 meV per atom in the energies of their measured crystals as we scaled the cells. Such steps turned up with Cr, Mn, Fe, Co, Ni, Ge, Mo, Tc, Ru, Pd, In, Sn, W, Re, Tl and Pb, though seldom with some of them."}, "structure": {"cell": {"a": 5.526}, "sites": [["Ca", "4a", 0, 0, 0]], "relaxed_in": "r²SCAN+D3", "starting_structure": "a measured one from the Crystallography Open Database", "before_relaxation": {"space_group": "Fm-3m", "cell": {"a": 5.588}, "sites": [["Ca", "4a", 0, 0, 0]]}}, "values": {"volume_Å3_per_atom": 42.18, "density_g_per_cm3": 1.58, "formation_energy_eV_per_atom": 0.0, "band_gap_eV": 0.0, "magnetic_order": "none"}, "measured": ["Measured at 299 K: a = 5.588 Å (Bernstein and Smith, Acta Crystallographica, 1959; COD 9011033). The relaxed volume is 3.3% smaller."], "notes_on_the_results": {"notes": ["Relaxed Ca: space group Fm-3m, 1 atom in the primitive cell, 42.18 Å³ per atom, 1.58 g/cm³", "Neighbours: Ca has 12 Ca at 3.91 Å [cuboctahedron].", "Formation energy: 0.000 eV per atom, from fcc Ca (space group Fm-3m).", "Magnetism: no moments survive from a start with parallel spins. The first, coarse run had moments, which died in the relaxation.", "Band gap (r²SCAN+D3): none, so it is a metal. The density of states at the Fermi level, averaged over about 0.1 eV, is 1.25 per eV per atom."]}, "run_times": {"this_calculation": ["r²SCAN+D3 single point (1 atom, 6×6×6 k-mesh, spin-polarised): 1 s on 4 vCPUs (AMD EPYC).", "r²SCAN+D3 relaxation, 3 runs (1 atom): from 4 s (17×17×17 k-mesh, 4 steps) to 10 s (13×13×13 k-mesh, spin-polarised, 5 steps) on 4 vCPUs (AMD EPYC), summing to 24 s.", "r²SCAN+D3 single point with band energies (1 atom, 1,024 k-points, bands at 177 k-points): 1 s on 4 vCPUs (AMD EPYC).", "s-dftd3, D3 dispersion energies at several volumes (1 atom): 1 s on 4 vCPUs (Intel Xeon).", "Together these used 1.8 vCPU-minutes."]}}